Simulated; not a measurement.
{"formula": "NaInGa2Cl8", "space_group": "P-3", "property": "relaxed structure and formation energy", "method": {"name": "r²SCAN+rVV10", "program": "dft"}, "notes": ["A learned potential took the relaxation's first steps, and DFT finished it. No distortion of lower symmetry was looked for, except any that an order of spins or orbitals brings, so the crystal may be unstable against one.", "The hull is built from a list of measured and predicted phases of these elements, in the same method. Most of those were relaxed by a learned potential and then loosely by DFT, which in a few left the potential's cell as it was.", "A label such as Cl1 counts that element's sites, in the structure's order.", "The formation energy is relative to bcc Na, fcc In, α-Ga and Cl₂ molecules.", "Our list of phases has no other structure of this formula, so none was compared.", "The gap of a halide in r²SCAN+rVV10 is typically 25 to 35% too narrow, by our tests."], "structure": {"cell": {"a": 6.297, "c": 9.238}, "sites": [["Na", "1a", 0, 0, 0], ["In", "1b", 0, 0, 0.5], ["Ga", "2d", "1/3", "2/3", 0.2594], ["Cl", "2d", "1/3", "2/3", 0.4952], ["Cl", "6g", 0.001, 0.339, 0.187]], "relaxed_in": "r²SCAN+rVV10", "before_relaxation": {"source": "a calculated one from the Alexandria database", "space_group": "P-3", "cell": {"a": 6.548, "c": 9.678}, "sites": [["Na", "1a", 0, 0, 0], ["In", "1b", 0, 0, 0.5], ["Ga", "2d", "1/3", "2/3", 0.2616], ["Cl", "2d", "1/3", "2/3", 0.4886], ["Cl", "6g", 0.0197, 0.3392, 0.1919]]}}, "values": {"formation_energy_eV_per_atom": -1.497, "energy_above_hull_meV_per_atom": 5, "cohesive_energy_eV_per_atom": 3.19, "band_gap_eV": 4.85, "gap_is_direct": false, "least_direct_gap_eV": 5.06, "density_g_per_cm3": 2.94, "volume_Å3_per_atom": 26.43, "magnetic_order": "none", "dimensions_of_bonding": 3, "is_polar": false, "nearest_neighbours_Å": {"Ga–Cl": 2.18, "Na–Cl": 2.74, "In–Cl": 3.59}, "neighbours": {"Na": "6 Cl at 2.74 Å [NaCl₆ octahedron, angles 85 to 95°]", "In": "12 Cl (6 at 3.59 and 6 at 3.64 Å) [InCl₁₂ cuboctahedron]", "Ga": "4 Cl at 2.18 Å [GaCl₄ tetrahedron]", "Cl1": "1 Ga at 2.18 Å and 3 In at 3.64 Å", "Cl2": "1 Ga at 2.18 Å, 1 Na at 2.74 Å and 1 In at 3.59 Å"}, "lowest_mixture_of_other_formulas": [{"formula": "InGaCl4", "space_group": "P2/c", "share_of_atoms": 0.5, "formation_energy_eV_per_atom": -1.314, "structure_is_by_analogy": true}, {"formula": "NaGaCl4", "space_group": "P2_12_12_1", "share_of_atoms": 0.5, "formation_energy_eV_per_atom": -1.69, "structure_is_from": "the Materials Project"}], "energy_above_that_mixture_meV_per_atom": 5}, "notes_on_the_results": {"notes": ["Through its 6 Cl, Na shares faces with 2 In, and corners with 6 Ga. Through its 12 Cl, In shares faces with 2 Na, and edges with 6 In and 6 Ga. Through its 4 Cl, Ga shares edges with 3 In, and corners with 3 Na.", "No moments survive from a start with parallel spins.", "The band gap is indirect, from a point near k = (0.42, −0.08, 0.33) to A. The least direct gap lies at a point near k = (0.39, −0.03, 0.03). Here k is in the reciprocal axes of the conventional cell."], "on_the_method": {"known_error": "On compounds with a large volume per atom in our tests, it missed measured formation enthalpies by 0.06 eV per atom and volumes by 1.7% on average. Its competing phases and elements may have used any of our builds. Put on one zero, their energies agreed within 0.13 meV per atom in nine of ten, but about one magnetic run in fifty ended in another state."}}, "run_times": {"relaxation_and_ground_state": ["The learned potential PET-MAD, first guess at the structure, which DFT may not use (12 atoms): 12 s on 4 vCPUs (Intel Xeon).", "r²SCAN+rVV10 single point (12 atoms, 24 k-points, spin-polarised): 23 s on 4 vCPUs (Intel Xeon).", "r²SCAN+rVV10 relaxation (12 atoms, 24 k-points, 7 steps): 29 s on 4 vCPUs (Intel Xeon).", "r²SCAN+rVV10 relaxation (12 atoms, 150 k-points, 2 steps): 9 s on 16 vCPUs (Intel Xeon).", "r²SCAN+rVV10 single point with band energies, 2 runs (12 atoms, 36 k-points): 9 s (bands at 48 k-points) and 14 s (bands at 39 k-points) on 16 vCPUs (Intel Xeon).", "r²SCAN+rVV10 single point with band energies (12 atoms, 36 k-points, bands at 30 k-points): 26 s on 4 vCPUs (Intel Xeon).", "Together these used 15 vCPU-minutes."]}}